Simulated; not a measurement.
{"material": "amorphous SiO₂/largely crystalline HfO₂ with an oxide layer of 50% Be and 50% Ga", "family": "dipole layers between amorphous silica and largely crystalline hafnia", "design": {"dopant": "Be", "codopant": "Ga", "share": 50}, "added_cations_1e14_per_cm2": {"Be": 3.63, "Ga": 3.63}, "method": "Learned potentials made this structure. NEP89 quenched the two films, and PET-MAD relaxed them, and then, with every mass set to 25 u, melted the middle of the stack at 5000 K, held it at 3200 K for 4.5 ps, cooled it to 1400 K in 9 ps and then to 100 K, and relaxed it. r²SCAN at 500 eV (PAW, Γ point, dipole correction) then relaxed it for up to 12 steps, towards 0.12 eV/Å. Atoms tagged 0 stayed where the potentials put them, and those tagged 2 moved as one body. The undoped stacks' and crystalline oxides' values were calculated beforehand in the DFT code, with the same PAW files. A threshold shift is the vacuum step of a blank, which is the same stack with a layer of HfO₂, less this stack's.", "check_against_measurements": "This method missed its check: for six elements, differences between mean shifts were 0.32 V off, where 0.25 was allowed and predicting no change gives 0.44. That supports a large change's direction, and not its size. The other quantities are unchecked. No measured shift was compared for Be. No measured shift was compared for Ga.", "limits": "There is no silicon channel, gate metal or fixed charge, and the layer was put at the interface by hand. The potentials have no explicit long-range electrostatics. PET-MAD's energies favour large dipoles more than r²SCAN's do, so it probably exaggerates differences between layers. The slab's free faces can set its gap. The melt's height is fixed by an assumed volume for each oxide, which the added thickness mostly repeats.", "note": "This is one small glass. Its step scatters from glass to glass by 0.6 to 1.2 V, depending on the layer, so only the mean of many is a prediction. A state's shares are as the DFT code divides it among the atoms, and another division would give other shares.", "zero_of_the_shifts": "The blank only adds HfO₂ to HfO₂, which should shift nothing, yet its vacuum step lies 0.26 ± 0.05 V from that of the stack with no layer, for an unknown cause. So the zero of these shifts is unsure by about that much, and those from the blank were mostly more negative than the measured ones.", "threshold_shift_of_all_cells_V": {"mean": 0.03, "standard_error": 0.076, "cells": 126, "mean_from_the_stack_with_no_layer": 0.293}, "r2SCAN": {"vacuum_step_hafnia_less_silica_eV": -1.409, "slab_gap_eV": 4.028, "highest_filled_state_shares": {"O": 0.94, "Si": 0.02, "Hf": 0.02, "Be": 0.0, "Ga": 0.01}, "lowest_empty_state_shares": {"O": 0.41, "Si": 0.0, "Hf": 0.57, "Be": 0.0, "Ga": 0.01}, "threshold_shift_V": -0.231, "largest_force_left_eV_per_angstrom": 0.106, "dopants": {"Be": {"effective_coordination_number": 3.11, "oxygen_bond_angstrom": 1.568, "share_of_its_oxygens_on_Si": 0.6, "share_of_its_oxygens_on_Hf": 0.6}, "Ga": {"effective_coordination_number": 3.83, "oxygen_bond_angstrom": 1.857, "share_of_its_oxygens_on_Si": 0.46, "share_of_its_oxygens_on_Hf": 0.54}}, "Si_O_Si_bridges": 39, "oxygens_on_one_Si": 18, "O_O_bonds": 0}, "HSE06_on_that_structure": {"vacuum_step_hafnia_less_silica_eV": -1.525, "slab_gap_eV": 5.12}, "structure_from_the_learned_potentials": {"cell_angstrom": [10.5, 10.5, 28.0], "elements": "O O Si O Si O Si O O O O Si O Si O O Si O O O O O O Si O O O O Si O O O Si Si Si O O Si O O Si O Si O O Si Si O O Si O Si Si O Si Si O O O O O O O O O O O Si O O Si Si O O Hf Hf O O O Hf Hf O O O O Hf Hf O Hf O Hf Hf O O O O O O O Hf Hf O O O O O O O O O Hf Hf O O O Hf Hf O O Hf O Hf O O O O Hf O Hf Hf O Hf Hf O O O O O Hf O Hf O O O O O O O O O O Be O Ga Ga Be O Ga O Ga Be Be", "tags": "000011001110110101010000001100001000010110110011101011110100011001001010111221221112122122212111212211112111122112121222212221112221122212121221111111111111111111", "positions_angstrom": [[2.664, 7.051, 7.463], [5.564, 3.476, 7.934], [6.219, 0.589, 6.964], [2.446, 10.055, 8.874], [5.729, 2.816, 11.281], [0.631, 9.907, 10.507], [6.163, 3.412, 6.434], [1.375, 8.033, 5.43], [4.384, 8.897, 14.678], [6.731, 6.884, 10.013], [8.506, 5.744, 11.954], [8.824, 4.387, 7.252], [4.637, 2.616, 12.525], [3.724, 10.27, 15.166], [7.292, 1.156, 8.076], [0.528, 5.545, 11.358], [5.41, 6.345, 5.94], [4.199, 7.359, 9.73], [6.736, 7.254, 5.631], [1.557, 7.617, 9.744], [0.376, 8.959, 7.681], [8.032, 5.595, 7.932], [9.531, 3.603, 8.492], [0.558, 3.048, 8.514], [3.46, 4.846, 8.512], [6.916, 9.828, 6.23], [4.21, 0.12, 16.731], [6.153, 1.462, 10.54], [0.179, 8.973, 6.083], [4.008, 6.889, 5.246], [3.392, 2.081, 8.534], [5.607, 4.732, 5.616], [0.617, 3.89, 11.456], [7.649, 8.38, 6.422], [3.836, 6.4, 8.39], [9.908, 4.815, 6.111], [5.872, 1.86, 5.967], [1.671, 10.071, 11.846], [5.21, 6.528, 7.539], [9.918, 7.99, 12.025], [8.377, 4.227, 12.49], [7.77, 8.082, 8.032], [5.659, 8.055, 10.373], [9.36, 6.847, 9.748], [9.162, 8.438, 5.784], [3.307, 0.58, 7.912], [7.963, 6.814, 8.97], [0.506, 0.024, 12.953], [6.987, 3.603, 11.89], [0.934, 4.253, 6.006], [2.351, 8.675, 12.236], [4.21, 3.451, 8.798], [7.038, 0.404, 9.643], [2.286, 4.837, 16.443], [1.184, 9.062, 9.135], [3.728, 4.232, 16.07], [0.987, 2.714, 5.384], [4.735, 3.641, 10.318], [1.383, 4.032, 7.535], [1.86, 5.415, 5.372], [4.829, 0.07, 7.66], [1.037, 3.176, 10.045], [8.427, 0.14, 10.4], [2.594, 0.757, 6.457], [7.766, 3.491, 6.452], [7.647, 9.226, 12.918], [0.278, 0.039, 5.576], [2.464, 6.873, 5.843], [6.137, 9.494, 9.732], [0.528, 1.597, 7.766], [9.737, 6.583, 11.302], [1.073, 1.298, 6.236], [0.052, 9.641, 16.138], [10.28, 6.887, 19.081], [6.848, 4.766, 15.283], [2.364, 8.659, 22.333], [0.893, 8.662, 20.94], [9.645, 3.374, 11.924], [8.864, 8.67, 20.732], [2.366, 1.657, 22.333], [7.518, 8.522, 18.931], [9.888, 1.695, 16.813], [4.702, 6.864, 19.09], [1.218, 10.41, 22.754], [7.36, 6.428, 19.027], [2.365, 5.155, 22.331], [10.281, 3.408, 21.218], [9.7, 3.366, 18.913], [7.618, 5.16, 22.317], [3.663, 6.908, 22.703], [5.028, 6.909, 21.227], [0.765, 3.161, 17.097], [3.661, 10.408, 22.708], [7.483, 4.746, 17.206], [4.051, 1.088, 14.221], [5.881, 8.683, 17.669], [8.864, 1.659, 20.735], [8.965, 1.024, 14.07], [0.896, 5.158, 20.934], [5.025, 10.409, 21.23], [9.093, 5.32, 18.523], [7.299, 1.304, 16.965], [2.171, 9.001, 18.165], [7.418, 10.484, 19.092], [3.61, 8.663, 20.747], [8.737, 8.332, 17.513], [6.29, 2.764, 14.786], [1.154, 7.43, 16.319], [5.084, 3.443, 19.07], [6.14, 8.66, 20.934], [5.029, 3.408, 21.227], [6.109, 8.37, 13.807], [4.018, 4.021, 14.455], [6.142, 1.657, 20.941], [6.583, 10.134, 15.095], [10.283, 6.909, 21.216], [0.181, 8.656, 17.949], [8.915, 6.912, 22.685], [6.472, 10.407, 22.752], [7.617, 8.66, 22.319], [8.868, 5.161, 20.732], [5.771, 5.274, 18.463], [1.218, 3.409, 22.754], [8.913, 10.412, 22.696], [3.614, 1.656, 20.747], [10.16, 10.388, 19.026], [8.796, 1.314, 18.532], [10.415, 5.076, 16.984], [7.619, 1.658, 22.323], [10.28, 10.412, 21.22], [3.662, 3.405, 22.703], [3.989, 8.759, 18.619], [3.851, 1.868, 18.455], [6.142, 5.16, 20.933], [6.473, 3.413, 22.748], [1.22, 6.906, 22.748], [4.019, 2.79, 16.686], [8.912, 3.411, 22.688], [9.211, 9.874, 12.071], [3.614, 5.155, 20.747], [0.26, 0.791, 15.004], [0.896, 1.66, 20.938], [6.474, 6.911, 22.747], [4.637, 0.061, 19.172], [8.352, 4.291, 14.1], [3.494, 5.916, 12.039], [6.525, 6.549, 14.54], [2.128, 10.007, 15.079], [1.326, 2.395, 15.369], [2.772, 0.719, 11.736], [5.357, 8.168, 11.934], [1.144, 5.944, 16.504], [2.001, 2.4, 18.432], [6.138, 10.326, 16.884], [2.649, 7.247, 11.191], [4.853, 2.53, 14.24], [1.736, 3.482, 12.532], [7.465, 1.292, 15.047], [4.976, 5.189, 16.575], [3.27, 4.351, 12.768], [1.284, 8.798, 15.642], [3.667, 1.325, 12.715]]}, "structure_after_r2SCAN": {"cell_angstrom": [10.5, 10.5, 28.0], "elements": "O O Si O Si O Si O O O O Si O Si O O Si O O O O O O Si O O O O Si O O O Si Si Si O O Si O O Si O Si O O Si Si O O Si O Si Si O Si Si O O O O O O O O O O O Si O O Si Si O O Hf Hf O O O Hf Hf O O O O Hf Hf O Hf O Hf Hf O O O O O O O Hf Hf O O O O O O O O O Hf Hf O O O Hf Hf O O Hf O Hf O O O O Hf O Hf Hf O Hf Hf O O O O O Hf O Hf O O O O O O O O O O Be O Ga Ga Be O Ga O Ga Be Be", "tags": "000011001110110101010000001100001000010110110011101011110100011001001010111221221112122122212111212211112111122112121222212221112221122212121221111111111111111111", "positions_angstrom": [[2.664, 7.051, 7.463], [5.564, 3.476, 7.934], [6.219, 0.589, 6.964], [2.446, 10.055, 8.874], [5.685, 2.752, 11.237], [0.54, 9.821, 10.419], [6.163, 3.412, 6.434], [1.375, 8.033, 5.43], [4.234, 8.657, 14.532], [6.722, 6.876, 10.018], [8.478, 5.676, 11.982], [8.824, 4.387, 7.252], [4.565, 2.427, 12.408], [3.572, 10.032, 14.994], [7.292, 1.156, 8.076], [0.475, 5.479, 11.343], [5.41, 6.345, 5.94], [4.199, 7.358, 9.695], [6.736, 7.254, 5.631], [1.607, 7.587, 9.723], [0.376, 8.959, 7.681], [8.032, 5.595, 7.932], [9.531, 3.603, 8.492], [0.558, 3.048, 8.514], [3.46, 4.846, 8.512], [6.916, 9.828, 6.23], [4.095, -0.078, 16.531], [6.106, 1.434, 10.456], [0.179, 8.973, 6.083], [4.008, 6.889, 5.246], [3.392, 2.081, 8.534], [5.607, 4.732, 5.616], [0.56, 3.838, 11.444], [7.649, 8.38, 6.422], [3.836, 6.4, 8.39], [9.908, 4.815, 6.111], [5.872, 1.86, 5.967], [1.565, 10.027, 11.73], [5.21, 6.528, 7.539], [9.918, 7.918, 12.094], [8.323, 4.148, 12.467], [7.77, 8.082, 8.032], [5.639, 8.041, 10.35], [9.332, 6.848, 9.788], [9.162, 8.438, 5.784], [3.307, 0.58, 7.912], [7.957, 6.811, 8.975], [0.429, -0.058, 12.851], [6.919, 3.557, 11.859], [0.934, 4.253, 6.006], [2.319, 8.691, 12.19], [4.21, 3.451, 8.798], [7.024, 0.376, 9.616], [2.039, 4.514, 16.191], [1.2, 9.02, 9.105], [3.508, 3.953, 15.888], [0.987, 2.714, 5.384], [4.718, 3.654, 10.319], [1.383, 4.032, 7.535], [1.86, 5.415, 5.372], [4.829, 0.07, 7.66], [1.03, 3.144, 10.042], [8.379, 0.117, 10.42], [2.594, 0.757, 6.457], [7.766, 3.491, 6.452], [7.488, 8.96, 12.748], [0.278, 0.039, 5.576], [2.464, 6.873, 5.843], [6.12, 9.472, 9.715], [0.528, 1.597, 7.766], [9.708, 6.535, 11.339], [1.073, 1.298, 6.236], [-0.168, 9.268, 15.926], [10.005, 6.468, 18.85], [6.582, 4.459, 15.095], [2.029, 8.208, 22.078], [0.558, 8.211, 20.684], [9.588, 3.298, 11.89], [8.529, 8.219, 20.477], [2.03, 1.206, 22.077], [7.249, 8.043, 18.645], [9.71, 1.328, 16.615], [4.411, 6.407, 18.867], [0.883, 9.959, 22.499], [7.087, 6.02, 18.852], [2.03, 4.704, 22.075], [9.946, 2.957, 20.962], [9.442, 2.968, 18.688], [7.283, 4.709, 22.062], [3.328, 6.457, 22.448], [4.692, 6.458, 20.972], [0.555, 2.832, 16.878], [3.326, 9.957, 22.453], [7.211, 4.362, 17.015], [3.904, 0.834, 14.027], [5.582, 8.253, 17.432], [8.529, 1.208, 20.48], [8.783, 0.667, 13.878], [0.561, 4.707, 20.679], [4.69, 9.958, 20.975], [8.82, 4.915, 18.271], [7.102, 1.138, 16.772], [1.926, 8.616, 17.829], [7.093, 10.055, 18.61], [3.275, 8.212, 20.492], [8.476, 7.811, 17.233], [6.166, 2.439, 14.571], [0.91, 7.059, 16.048], [4.82, 2.985, 18.838], [5.805, 8.209, 20.679], [4.694, 2.957, 20.972], [5.99, 8.129, 13.741], [3.984, 3.83, 14.305], [5.807, 1.206, 20.685], [6.513, 9.769, 15.075], [9.948, 6.458, 20.961], [-0.09, 8.226, 17.693], [8.58, 6.461, 22.43], [6.137, 9.956, 22.497], [7.282, 8.21, 22.064], [8.533, 4.71, 20.477], [5.519, 4.833, 18.299], [0.882, 2.958, 22.499], [8.578, 9.961, 22.44], [3.279, 1.205, 20.491], [9.827, 9.93, 18.769], [8.566, 0.956, 18.266], [10.162, 4.72, 16.756], [7.284, 1.207, 22.068], [9.944, 9.961, 20.965], [3.327, 2.954, 22.448], [3.715, 8.297, 18.378], [3.597, 1.442, 18.164], [5.807, 4.709, 20.678], [6.138, 2.962, 22.493], [0.885, 6.456, 22.493], [3.77, 2.493, 16.453], [8.578, 2.96, 22.433], [9.067, 9.768, 12.088], [3.279, 4.704, 20.492], [0.11, 0.461, 14.858], [0.561, 1.209, 20.683], [6.139, 6.46, 22.492], [4.34, -0.397, 18.935], [8.23, 4.106, 14.076], [3.457, 5.867, 11.995], [6.298, 6.251, 14.372], [1.975, 9.75, 15.012], [1.144, 2.084, 15.178], [2.61, 0.714, 11.542], [5.175, 8.112, 11.874], [0.877, 5.579, 16.227], [1.762, 2.007, 18.186], [6.01, 10.022, 16.873], [2.724, 7.279, 11.175], [4.72, 2.263, 14.078], [1.671, 3.441, 12.533], [7.29, 0.96, 14.897], [4.716, 4.908, 16.45], [3.227, 4.28, 12.648], [1.139, 8.486, 15.498], [3.577, 1.164, 12.527]]}, "run_times": ["melt and quench of 2 cells with the learned potential PET-MAD, 64 runs (162 atoms): 2,162 to 5,181 s each on 4 vCPUs (AMD EPYC, Intel Xeon).", "r²SCAN relaxation, 127 runs (162 atoms): 99 to 544 s each on 16 vCPUs (AMD EPYC, Intel Xeon).", "HSE06 single point, 4 runs (162 atoms): 390 to 727 s each on 16 vCPUs (AMD EPYC, Intel Xeon)."]}